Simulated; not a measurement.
{"formula": "Y2NiTiO6", "space_group": "P2_1/c", "property": "band gap and magnetic moments under pressure", "method": {"name": "r²SCAN+U (U = 2.4 eV on Ni and 1.4 eV on Ti), from cells of slightly less and more volume with the shape and atoms relaxed, at 0 K", "program": "dft", "known_error": "In our tests of r²SCAN on nine mostly stiff crystals without moments, the gap's dE/d ln V was on average 1.0 eV from the measured one and its dE/dP 7 meV per GPa, though a soft crystal's error per GPa can be many times that, and those tests say nothing of a magnet's slopes."}, "notes": ["The remaining notes are on the crystal's structure and ground state.", "In our tests on oxides of divalent Mn or Ni, the gap in r²SCAN with a U was mostly too narrow, by up to 1.8 eV.", "r²SCAN+U can choose the wrong magnetic order, or give one to a crystal that really has none."], "caution": "Some of these results are doubtful; see the notes after them.", "values": {"gap_slope_with_pressure_meV_per_GPa": null, "gap_slope_with_log_volume_eV": null, "least_direct_gap_slope_with_log_volume_eV": 2.27, "log_moment_slope_with_log_volume": 0.02, "hydrostatic_bulk_modulus_GPa": 189}, "structure": {"cell": {"a": 5.277, "b": 5.607, "c": 9.194, "beta": 124.26}, "sites": [["Y", "4e", 0.2286, 0.0702, 0.7481], ["Ni", "2a", 0, 0, 0], ["Ti", "2d", 0.5, 0, 0.5], ["O", "4e", 0.1441, 0.1868, 0.4451], ["O", "4e", 0.256, 0.7047, 0.4388], ["O", "4e", 0.3707, 0.0422, 0.2562]], "relaxed_in": "r²SCAN+U (U = 2.4 eV on Ni and 1.4 eV on Ti)", "starting_structure": "a calculated one from the Alexandria database"}, "ground_state": {"method": "r²SCAN+U", "program": "dft", "energy_above_hull_meV_per_atom": 0, "band_gap_eV": 3.38, "magnetic_order": "antiferromagnetic"}, "notes_on_the_results": {"notes": ["With 2% less and more volume (steps of 0.02 in ln V), and the shape and atoms relaxed, in the same magnetic order, the pressure changes by +3.95 and −3.60 GPa, which is a bulk modulus of 189 GPa. Each 1% of volume changes a by 0.34%, b by 0.26% and c by 0.39%, and the angles too.", "The r²SCAN+U gap changes by −49 meV when squeezed and by +35 meV when stretched. Those make no single slope, as the bottom of the conduction bands moves to another k-point when stretched. The squeezed side alone gives a dE/d ln V of 2.43 eV and the stretched side 1.77, and neither counts as a result.", "The least direct gap changes by −49 meV when squeezed and by +42 meV when stretched, so its dE/d ln V is 2.27 eV and its dE/dP is −12.0 meV per GPa.", "The integral of the spin density's size, which is 0.20 μB per atom, changes by −0.04% when squeezed and by +0.04% when stretched, so d ln m/d ln V is 0.02."]}, "run_times": {"this_property": ["r²SCAN+U relaxation in a fixed cell, 9 runs (40 atoms, 96 k-points, spin-polarised): from 56 s (3 steps) to 6.9 min (4 steps) on 16 vCPUs, summing to 27 min.", "r²SCAN+U single point with band energies, 3 runs (40 atoms, 96 k-points, spin-polarised): from 36 s (bands at 34 k-points) to 39 s (bands at 35 k-points) on 16 vCPUs (AMD EPYC), summing to 1.9 min.", "Together these used 7.6 vCPU-hours."]}}